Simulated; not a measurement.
{"formula": "AgGaIBr3", "space_group": "P1", "property": "spin–orbit splittings at the band edges", "method": {"name": "r²SCAN with spin–orbit coupling", "program": "dft", "known_error": "In our tests on 11 semiconductors with no atom heavier than tellurium, r²SCAN's split-off energies were typically 5% under the measured ones (in Carrier and Wei, arXiv:cond-mat/0403409), while its gaps are usually too narrow, and its spin splittings have had only one test against measurement (Sakano et al., arXiv:1205.3005)."}, "notes": ["The bands, and so the gap, were made self-consistent with spin–orbit coupling, with no atom moved.", "The remaining notes are on the crystal's structure and ground state.", "r²SCAN+rVV10 puts Cu's and Ag's filled d levels too high, so such a compound's gap is typically 1 to 2 eV too narrow, and can close.", "With spin–orbit coupling a gap in r²SCAN+rVV10 is usually too narrow, so it needn't be nearer the real one than the gap without."], "structure": {"cell": {"a": 6.004, "b": 5.987, "c": 6.795, "alpha": 113.6, "beta": 114.41, "gamma": 91.96}, "sites": [["Ag", "1a", 0, 0, 0], ["Ga", "1a", 0.2577, 0.7558, 0.4979], ["I", "1a", 0.8548, 0.4097, 0.249], ["Br", "1a", 0.1723, 0.1188, 0.7347], ["Br", "1a", 0.3896, 0.852, 0.2535], ["Br", "1a", 0.5792, 0.6228, 0.7349]], "relaxed_in": "r²SCAN+rVV10", "starting_structure": "a calculated one from the Open Quantum Materials Database"}, "values": {"r²SCAN_gap_without_the_coupling_eV": 3.04, "r²SCAN_gap_with_the_coupling_eV": 2.91, "valence_top_at": "Γ", "conduction_bottom_at": "Γ", "valence_spin_splitting_meV": 0, "valence_spin_splitting_coefficient_α_eV_Å": 0.09, "conduction_spin_splitting_meV": 0, "conduction_spin_splitting_coefficient_α_eV_Å": 0.17}, "ground_state": {"method": "r²SCAN+rVV10", "program": "dft", "energy_above_hull_meV_per_atom": 1, "magnetic_order": "none"}, "notes_on_the_results": {"notes": ["Without the coupling, neither edge is a threefold level that lies clear of the other bands, so no split-off energy is given.", "Spins at the valence edge: the band's two branches lie within 1 meV of each other. Near Γ they part by 2αk, with a linear coefficient α of 0.09 eV Å roughly along [3 2 3], 0.06 roughly along [1 −2 0], and next to nothing at right angles to both. The spins mix Rashba's pattern with a radial one. Their component along any one axis makes up at most 73% of their squared length, with each direction of k weighted by its splitting squared. But the spin–orbit field that splits the branches keeps less to one axis than the spins do, since they follow it more fully along some axes than along others. The field's share, which is the largest α² over the sum of α² along α's three principal axes, is 65%, and counts as the overall share. Rashba's pattern makes up 58% of the spins' squared length, with the same weights.", "Spins at the conduction edge: the band's two branches lie within 1 meV of each other. Near Γ they part by 2αk, with a linear coefficient α of 0.17 eV Å roughly across [3 1 0] and next to nothing along it. The spins circle round the point at right angles to k, in Rashba's pattern. Their component along any one axis makes up at most 58% of their squared length, with each direction of k weighted by its splitting squared. Rashba's pattern makes up 96% of the spins' squared length, with the same weights."]}, "run_times": {"this_property": ["r²SCAN single point, 2 runs (6 atoms): 10 s (4×4×4 k-mesh) and 20 s (216 k-points) on 4 vCPUs (AMD EPYC).", "r²SCAN single point with band energies (6 atoms, 4×4×4 k-mesh, bands at 196 k-points): 11 s on 16 vCPUs (Intel Xeon).", "r²SCAN single point with band energies (6 atoms, 4×4×4 k-mesh, bands at 29 k-points): 14 s on 4 vCPUs (AMD EPYC).", "r²SCAN+SOC single point with band energies (6 atoms, 4×4×4 k-mesh, with a search for the band edges over many further k-points): 27 s on 16 vCPUs (AMD EPYC).", "Together these used 13 vCPU-minutes."]}}